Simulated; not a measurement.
{"formula": "Co2MnGa0.75Sb0.25", "space_group": "Fm-3m", "property": "random alloy", "of": {"alloy": "Co2MnGa1-xSbx", "x": 0.25}, "method": {"name": "r²SCAN on a special quasirandom cell of 64 atoms, at 0 K and without the entropy of mixing", "program": "The DFT code, and icet 4.0 for the arrangement", "known_error": "We have no test on such alloys, and in our tests on eight alloys of two metals, the mixing energy missed the measured or fitted one by 17 meV per atom on average, and by 48 in Cu–Au."}, "notes": ["In our tests on metals, r²SCAN made strong magnets' moments 14% too large on average, and gave moments to many that have no magnetic order, which can also shift a mixing energy.", "The cell holds only 4 Sb atoms, so it is a rough stand-in for a random alloy.", "The distances are means over each shared site's 8 nearest atoms.", "r²SCAN puts the magnetic metals Cr, Fe and Co too low in energy beside many of their compounds, so one that has been made can seem unstable, most of all where that element is among its competing phases. In our tests, the formation energies of CoSb, Co₂P, Zr₂Co, HfCo₂, FeGe, FeSi and Cr₃Si lay about 0.1 to 0.2 eV per atom above measured ones, but those of Pt's alloys with Cr or Fe (CrPt₃, FePt, FePt₃ and Fe₃Pt) lay about as far below."], "values": {"mixing_energy_meV_per_atom": -3.8, "interaction_parameter_eV_per_shared_site": -0.081, "formation_energy_eV_per_atom": -0.212, "net_spin_moment_μB_per_atom": 1.19, "mean_sizes_of_spin_moments_in_atomic_spheres_μB": {"Co": 0.97, "Mn": 3.11, "Ga": 0.07}, "density_g_per_cm3": 8.92, "volume_Å3_per_atom": 11.9, "volume_above_vegards_law_percent": 0.0, "mean_nearest_neighbour_distances_Å": {"Co–Ga": 2.48, "Co–Sb": 2.52}}, "structure": {"cell": {"a": 5.752}, "sites": [["Co", "8c", 0.25, 0.25, 0.25], ["Mn", "4a", 0, 0, 0], [{"Ga": 0.75, "Sb": 0.25}, "4b", 0.5, 0.5, 0.5]], "relaxed_in": "r²SCAN", "starting_structure": "one between the relaxed Co2MnGa and Co2MnSb, both begun in the structure of Co2MnGa, which is a calculated one from the Materials Project"}, "ground_state": {"method": "r²SCAN", "program": "dft", "energy_above_hull_meV_per_atom": 2}, "notes_on_the_results": {"notes": ["Among measured and predicted phases the hull is of Mn2Co4GaSb (P4/mmm), Mn4Co11Ga5 (R-3m) and Mn2CoGa (Cmcm), and lies 6 meV per atom below the end members in this structure, from which the mixing energy is taken.", "The mixing energy takes the end members on the cell's own k-points, and would be −3.7 meV per atom with them on their usual meshes. In our tests on small cells of metals, the k-points left errors of up to 4 meV per atom in the mixing energy.", "The cell's spins were started in the ferromagnetic order that was found for Co2MnGa, but any on Sb as they lie in Co2MnSb. No other start was tried, so a lower state may exist, and a real alloy's spins may be disordered. The mixing energy is taken from each end member's own lowest state, which for Co2MnSb is ferromagnetic.", "The structure is the supercell's average, in Co2MnGa's symmetry, and the atoms lie up to 0.08 Å from its sites. A learned potential took the relaxation's first steps, and DFT finished it.", "The formation energy is relative to ferromagnetic fcc Co (lower in r²SCAN than its usual form), antiferromagnetic δ-Mn (lower in r²SCAN than its usual form), α-Ga and rhombohedral Sb."]}, "run_times": {"this_property": ["r²SCAN single point, 10 runs: from 3 s (4 atoms, 6×6×6 k-mesh, spin-polarised) to 5.2 min (16 atoms, 1,728 k-points, spin-polarised) on 4 vCPUs, summing to 7.9 min.", "r²SCAN relaxation, 7 runs (spin-polarised): from 9 s (4 atoms, 9×9×9 k-mesh, 5 steps) to 44 s (16 atoms, 210 k-points, 7 steps) on 4 vCPUs, summing to 2.9 min.", "r²SCAN relaxation, 2 runs (spin-polarised, 4 steps): 6 s (4 atoms, 17×17×17 k-mesh) and 14 s (8 atoms, 3,456 k-points) on 16 vCPUs (AMD EPYC).", "r²SCAN relaxation (8 atoms, 3,456 k-points, spin-polarised, 4 steps): 4 s on one H100 GPU.", "r²SCAN single point, 3 runs (spin-polarised, light settings): from 18 s (4 atoms, 1,024 k-points) to 2.1 min (8 atoms, 512 k-points) on 4 vCPUs, summing to 3.4 min.", "r²SCAN single point with band energies (4 atoms, 6,912 k-points, bands at 145 k-points, spin-polarised): 27 s on 4 vCPUs (Intel Xeon Platinum 8375C).", "The learned potential PET-OMat, first guess at the structure, which DFT may not use (4 atoms): 10 s on 4 vCPUs (AMD EPYC).", "r²SCAN single point, 12 runs (spin-polarised): from 6 s (4 atoms, 6×6×6 k-mesh) to 21 s (8 atoms, 864 k-points) on 4 vCPUs (AMD EPYC), summing to 2.1 min.", "r²SCAN single point, 2 runs (spin-polarised): 12 s (16 atoms, 256 k-points, light settings) and 9.4 min (64 atoms, 5×5×5 k-mesh) on 16 vCPUs (AMD EPYC).", "r²SCAN relaxation (4 atoms, 9×9×9 k-mesh, spin-polarised, 4 steps): 11 s on 4 vCPUs (AMD EPYC).", "r²SCAN relaxation, 4 runs (spin-polarised): from 10 s (4 atoms, 16×16×16 k-mesh, 4 steps) to 9.9 min (64 atoms, 4×4×4 k-mesh, 5 steps) on 16 vCPUs (AMD EPYC), summing to 11 min.", "r²SCAN single point with band energies, 3 runs (4 atoms, 16×16×16 k-mesh, spin-polarised): from 12 s (bands at 8 k-points) to 14 s (bands at 145 k-points) on 4 vCPUs (AMD EPYC), summing to 39 s.", "The learned potential PET-OMat, relaxations of the shaken end members, with the choice of their supercell (64 atoms): 13 s on 4 vCPUs (Intel Xeon).", "icet and the learned potential PET-OMat, search for a special quasirandom structure, and its relaxation to start DFT from (64 atoms): 17 s on 4 vCPUs (Intel Xeon).", "Together these used 6.7 vCPU-hours and 4 s of an H100.", "Its runs, timed or not, include those on its pure end members."]}}